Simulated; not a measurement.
{"formula": "Ca4LaO(BO3)3", "space_group": "Cm", "property": "relaxed structure and ground state", "method": {"name": "PBEsol", "program": "dft", "in_general": "The crystal is relaxed with density functional theory in a plane-wave PAW code, using PBEsol, a GGA functional, with spin. DFT starts from a learned potential's guess (PET-MAD or PET-OMat) where that lies near the starting structure, and from the starting structure too where the guess goes far. A few collinear magnetic orders are tried wherever a moment survives, and the relaxation keeps the starting symmetry unless such an order lowers it. All this is at 0 K, for perfectly ordered crystals, without zero-point energy, spin–orbit coupling, a Hubbard U or long-range dispersion forces."}, "structure": {"cell": {"a": 8.109, "b": 15.974, "c": 3.61, "beta": 101.38}, "sites": [["Ca", "4b", 0, 0.1142, 0], ["Ca", "4b", 0.1286, 0.3185, 0.3388], ["La", "2a", 0.3531, 0, 0.6656], ["B", "2a", 0.7401, 0, 0.3761], ["B", "4b", 0.3128, 0.1956, 0.7581], ["O", "2a", 0.1736, 0, 0.0824], ["O", "2a", 0.5659, 0, 0.2779], ["O", "4b", 0.1589, 0.1683, 0.5576], ["O", "4b", 0.3218, 0.271, 0.9469], ["O", "4b", 0.3256, 0.4247, 0.4249], ["O", "4b", 0.4564, 0.1478, 0.7639]], "relaxed_in": "PBEsol", "starting_structure": "a measured one from the Crystallography Open Database", "before_relaxation": {"space_group": "Cm", "cell": {"a": 8.183, "b": 16.11, "c": 3.623, "beta": 101.36}, "sites": [["Ca", "4b", 0, 0.1138, 0], ["Ca", "4b", 0.124, 0.32, 0.3307], ["La", "2a", 0.3505, 0, 0.6651], ["B", "2a", 0.7419, 0, 0.3761], ["B", "4b", 0.3127, 0.1954, 0.7531], ["O", "2a", 0.1752, 0, 0.0811], ["O", "2a", 0.5707, 0, 0.2791], ["O", "4b", 0.1591, 0.1699, 0.5582], ["O", "4b", 0.3238, 0.2703, 0.9421], ["O", "4b", 0.3274, 0.4256, 0.4252], ["O", "4b", 0.454, 0.1478, 0.7587]]}}, "values": {"volume_Å3_per_atom": 12.73, "density_g_per_cm3": 3.56, "formation_energy_eV_per_atom": -3.038, "band_gap_eV": 4.32, "least_direct_gap_eV": 4.32, "magnetic_order": "none"}, "measured": ["Measured at an unlisted temperature: a = 8.183 Å, b = 16.110 Å, c = 3.623 Å and β = 101.36° (Zhurnal Neorganicheskoi Khimii 48, 5, 2003; COD 1510887). The relaxed volume is 2.1% smaller. In the measured cell, the relaxed fractional coordinates put every atom within 0.05 Å of its measured place."], "notes_on_the_results": {"notes": ["Relaxed Ca₄LaO(BO₃)₃: space group Cm, 18 atoms in the primitive cell, 12.73 Å³ per atom, 3.56 g/cm³", "Neighbours: Ca1 has 6 O at 2.29 to 2.40 Å [CaO₆ octahedron, angles 79 to 100°]. Ca2 has 8 O (6 at 2.31 to 2.55 and 2 at 2.94 to 2.97 Å). La has 6 O at 2.29 to 2.52 Å [LaO₆ octahedron, uneven bonds, angles 74 to 105°; 2 more O at 3.10 Å]. B1 and B2 have 3 O at 1.38 to 1.39 Å. O1 has 2 Ca at 2.29 Å and 2 La at 2.29 and 2.31 Å. O2 has 1 B at 1.39 Å, 2 La at 2.43 and 2.52 Å and 2 Ca at 2.94 Å. O3 and O5 have 1 B at 1.38 Å and 3 Ca at 2.31 to 2.52 Å. O4 has 1 B at 1.38 Å and 4 Ca (3 at 2.32 to 2.55 and 1 at 2.97 Å). O6 has 1 B at 1.39 Å, 2 Ca at 2.32 and 2.33 Å and 1 La at 2.51 Å. The shortest Ca–B distance is 2.74 Å, Ca–Ca 3.57 Å, La–La 3.61 Å and Ca–La 3.79 Å.", "Formation energy: −3.038 eV per atom, from fcc Ca (space group Fm-3m), double hcp La (space group P6_3/mmc), α-rhombohedral B (space group R-3m) and O₂ molecules.", "Magnetism: no moments survive from a start with parallel spins.", "Band gap (PBEsol): 4.32 eV, direct, at Γ."]}, "run_times": {"this_calculation": ["PBEsol single point, 2 runs (18 atoms): 22 s (48 k-points, spin-polarised) and 32 s (192 k-points) on 4 vCPUs (Intel Xeon).", "PBEsol relaxation (18 atoms, 48 k-points, 6 steps): 25 s on 4 vCPUs (Intel Xeon).", "PBEsol single point with band energies (18 atoms, 48 k-points, bands at 94 k-points): 10 s on 16 vCPUs (AMD EPYC).", "PBEsol single point with band energies (18 atoms, 48 k-points, bands at 5 k-points): 13 s on 4 vCPUs (Intel Xeon).", "Together these used 8.8 vCPU-minutes."]}}